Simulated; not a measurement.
{"formula": "Zr2CuSi2", "space_group": "C2/m", "property": "optical response and colour of a metal", "method": {"name": "r²SCAN", "program": "dft", "known_error": "In our tests on 21 metals, its reflectance near 633 nm missed the measured one by 4 percentage points in the median, but by 19 to 28 in copper, TiN and AuAl₂, and in an earlier test by 38 in VN."}, "notes": ["The spectrum is that of independent particles, without local fields or spin–orbit coupling. The free electrons' damping isn't calculated, but taken as 0.1 eV. The transitions between bands are smeared by 0.1 eV, and their lifetimes, which would smooth peaks and dips, are left out.", "A reflectance is a flat surface's at normal incidence, and the colour is that of its mirror reflection in daylight. They and ε are means over polarisations. The film is free-standing and has that mean ε, and the sunlight is AM1.5G. The sphere is far smaller than the wavelength, and a value for a range is a mean over photon energy.", "r²SCAN puts the filled d bands of Cu too high, so any transitions from them begin too low, in a true metal by some tenths of an eV.", "The lowest plasmon is taken as the first energy at which ε₁ rises through zero with an ε₂ under 2, or under 5 if that zero is sharp. The strongest peak of energy loss can lie far higher. Over 8 eV ε₁ often grazes zero, so the plasmon can be many eV wide, and another zero could have counted. Its energy hasn't been tested against measurement."], "values": {"unscreened_plasma_energy_of_free_electrons_eV": 3.26, "least_unscreened_plasma_energy_over_polarisations_eV": 2.86, "polarisation_of_plasmon_and_onset": "in the direction in which the crystal conducts best", "lowest_plasmon_eV": 18.02, "interband_onset_eV": null, "reflectance_percent": {"450 nm": 46, "550 nm": 49, "633 nm": 50, "650 nm": 50}, "permittivity_at_633_nm": {"ε1": 5.4, "ε2": 20}, "interband_ε2": {"0.5 eV": 37, "0.75 eV": 25, "1 eV": 24, "1.25 eV": 27, "1.5 eV": 25, "2 eV": 19, "3 eV": 14, "5 eV": 11}, "colour_CIELAB": {"L*": 75, "a*": 0, "b*": 3, "C*": 3}, "sunlight_absorbed_by_an_opaque_piece_percent": 48, "daylight_through_a_10_nm_film_percent": 24, "width_of_hyperbolic_range_eV": 0.0, "absorption_of_a_small_sphere_in_water_um2_per_um3": {"400 to 700 nm": 13, "700 to 1350 nm": 4.9}, "mean_interband_ε2_from_800_to_2500_nm": 27}, "structure": {"cell": {"a": 9.976, "b": 3.858, "c": 9.591, "beta": 117.71}, "sites": [["Zr", "4i", 0.0052, 0, 0.1756], ["Zr", "4i", 0.1928, 0, 0.6054], ["Cu", "4i", 0.2857, 0, 0.1512], ["Si", "4i", 0.3593, 0, 0.9346], ["Si", "4i", 0.477, 0, 0.6119]], "relaxed_in": "r²SCAN", "starting_structure": "a calculated one from the Alexandria database"}, "ground_state": {"method": "r²SCAN", "program": "dft", "energy_above_hull_meV_per_atom": 7, "magnetic_order": "none"}, "notes_on_the_results": {"notes": ["The free electrons' plasma energy is 3.26 eV (3.8 at 12° from c, 3.1 at 40° from a and 2.9 along b). The plasmon is given for light polarised in the direction in which the crystal conducts best. That polarisation's ε₁ first rises through zero at 0.91 eV, but with an ε₂ of 26 that is too damped to count as a plasmon. The lowest zero that is sharp, or has little loss, is the plasmon at 18.02 eV.", "For light polarised in the direction in which the crystal conducts best, the ε₂ of the transitions between bands is already over 1 at 0.3 eV, the lowest energy that is looked at, so no onset is given. A clear window, in which it stays under 1 just above the plasmon, is looked for only where the plasmon lies under 5 eV.", "At 633 nm, depending on the polarisation, the reflectance runs from 47 to 51%, a contrast of 4 points.", "The absorption of a small sphere of it in water has no strong, clear peak between 0.5 and 5 eV, but rises to 40 μm² per μm³ by 5 eV. The sphere's plasmon needs ε₁ near −3.5 and a small ε₂.", "From 5.22 eV to 5.83 eV, ε₁ is negative for one polarisation and positive for another, and that is the widest of several such stretches. But to count as hyperbolic it has to be larger in size than ε₂ in both, and no such range is 0.05 eV wide. Within that stretch it comes nearest at 5.52 eV, where ε is −1.4 + 11i nearly perpendicular to the ab plane and 1.5 + 10i at 3° from a."]}, "run_times": {"this_property": ["r²SCAN single point with independent-particle optics (10 atoms, 450 k-points, 70 empty bands, k·p interpolation between the k-points): 5.8 min on 16 vCPUs (AMD EPYC)."]}}